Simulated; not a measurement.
{"formula": "Ca2AlVO6", "space_group": "P2_1/c", "property": "spin–orbit splittings at the band edges", "method": {"name": "r²SCAN with spin–orbit coupling", "program": "dft", "known_error": "In our tests on 11 semiconductors with no atom heavier than tellurium, r²SCAN's split-off energies were typically 5% under the measured ones (in Carrier and Wei, arXiv:cond-mat/0403409), while its gaps are usually too narrow, and its spin splittings have had only one test against measurement (Sakano et al., arXiv:1205.3005)."}, "notes": ["The bands, and so the gap, were made self-consistent with spin–orbit coupling, with no atom moved.", "The crystal has an inversion, which with time reversal keeps every level twofold, so no band's spins are split.", "Coordinates of k are in the reciprocal axes of the conventional cell.", "The remaining notes are on the crystal's structure and ground state.", "The gap in r²SCAN is typically 20 to 30% too narrow, by our tests."], "structure": {"cell": {"a": 5.248, "b": 5.266, "c": 9.087, "beta": 125.24}, "sites": [["Ca", "4e", 0.2545, 0.0274, 0.7496], ["Al", "2a", 0, 0, 0], ["V", "2d", 0.5, 0, 0.5], ["O", "4e", 0.1936, 0.0086, 0.2516], ["O", "4e", 0.2515, 0.7184, 0.03], ["O", "4e", 0.3123, 0.2211, 0.0303]], "relaxed_in": "r²SCAN", "starting_structure": "a calculated one from the Alexandria database"}, "values": {"r²SCAN_gap_without_the_coupling_eV": 1.92, "r²SCAN_gap_with_the_coupling_eV": 1.92, "valence_top_at": "near k = (0.33, 0.31, −0.33)", "conduction_bottom_at": "Γ", "valence_spin_splitting_meV": 0, "valence_spin_splitting_coefficient_α_eV_Å": 0, "conduction_spin_splitting_meV": 0, "conduction_spin_splitting_coefficient_α_eV_Å": 0}, "ground_state": {"method": "r²SCAN", "program": "dft", "energy_above_hull_meV_per_atom": 46, "magnetic_order": "none"}, "notes_on_the_results": {"notes": ["Without the coupling, neither edge is a threefold level that lies clear of the other bands, so no split-off energy is given."]}, "run_times": {"this_property": ["r²SCAN+SOC single point with band energies (20 atoms, 48 k-points, with a search for the band edges over many further k-points): 15 s on 16 vCPUs (AMD EPYC)."]}}